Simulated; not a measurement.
{"formula": "Ag3TaF8", "space_group": "C222", "property": "spin–orbit splittings at the band edges", "method": {"name": "r²SCAN with spin–orbit coupling", "program": "dft", "known_error": "In our tests on 11 semiconductors with no atom heavier than tellurium, r²SCAN's split-off energies were typically 5% under the measured ones (in Carrier and Wei, arXiv:cond-mat/0403409), while its gaps are usually too narrow, and its spin splittings have had only one test against measurement (Sakano et al., arXiv:1205.3005)."}, "notes": ["The bands, and so the gap, were made self-consistent with spin–orbit coupling, with no atom moved.", "Coordinates of k are in the reciprocal axes of the conventional cell.", "The remaining notes are on the crystal's structure and ground state.", "r²SCAN+rVV10 puts Cu's and Ag's filled d levels too high, so such a compound's gap is typically 1 to 2 eV too narrow, and can close."], "caution": "The crystal's structure or ground state is in some doubt; see the notes after the results.", "structure": {"cell": {"a": 5.731, "b": 7.6, "c": 9.123}, "sites": [["Ag", "2a", 0, 0, 0], ["Ag", "4k", 0.25, 0.25, 0.8046], ["Ta", "2d", 0, 0, 0.5], ["F", "4g", 0, 0.2771, 0], ["F", "4h", 0, 0.2487, 0.5], ["F", "8l", 0.2298, -0.0018, 0.6526]], "relaxed_in": "r²SCAN+rVV10", "starting_structure": "a calculated one from the Alexandria database"}, "values": {"r²SCAN_gap_without_the_coupling_eV": 2.0, "r²SCAN_gap_with_the_coupling_eV": 1.94, "valence_top_at": "near k = (0, 0.5, 0)", "conduction_bottom_at": "Γ", "valence_spin_splitting_meV": 15, "conduction_spin_splitting_meV": 0, "conduction_spin_splitting_coefficient_α_eV_Å": "under 0.05"}, "ground_state": {"method": "r²SCAN+rVV10", "program": "dft", "energy_above_hull_meV_per_atom": 161, "magnetic_order": "none"}, "notes_on_the_results": {"notes": ["Without the coupling, neither edge is a threefold level that lies clear of the other bands, so no split-off energy is given.", "Spins at the valence edge: the band's two branches lie 15 meV apart, with their spins along [0 1 0]. The edge is a valley away from the k-points at which time reversal makes them meet, so it has no linear coefficient.", "Spins at the conduction edge: the band's two branches lie within 1 meV of each other. Near Γ they have no splitting that is linear in k, or one with a coefficient under 0.05 eV Å. The fit gives about 0.017, which is too small to be resolved here.", "The remaining notes are on the crystal's structure and ground state.", "The crystal's relaxation moved far from the starting structure.", "The crystal's strongest bonds, judged by their lengths, formed layers before its relaxation, and now form a three-dimensional network.", "The crystal lies 161 meV per atom above another structure of this formula, one built by analogy with a form of Na₃TaF₈, in space group C2/c."]}, "run_times": {"this_property": ["r²SCAN single point, 2 runs (12 atoms): 7 s (48 k-points) and 20 s (196 k-points) on 4 vCPUs (AMD EPYC).", "r²SCAN single point with band energies, 2 runs (12 atoms, 48 k-points): 12 s (bands at 20 k-points) and 15 s (bands at 71 k-points) on 4 vCPUs (AMD EPYC).", "r²SCAN+SOC single point with band energies (12 atoms, 48 k-points, with a search for the band edges over many further k-points): 26 s on 16 vCPUs (AMD EPYC).", "Together these used 11 vCPU-minutes."]}}